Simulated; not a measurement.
{"series": "Capture at the (0/-1) level of N_O in Hf₀.₅Zr₀.₅O₂ in hafnia's polar orthorhombic form, with Hf and Zr in alternate (001) planes, alone and with a neighbouring defect", "what_changes": "the neighbour", "about": "These values are gathered from the members' own records, and the series may have further members that aren't given here. A pair of members is compared in the methods that have both. The methods disagree on it if two put it in opposite orders, each by more than any stated margin, and it's otherwise too close to tell if one is within that margin. Signs are counted likewise. A percentage is null where the mean size is within the margin. Agreement between methods doesn't show that they're right.", "quantities": [{"quantity": "the level above the valence band, in eV", "methods_and_checks": ["DFT, in supercells of 120 to 224 sites, with the screened hybrid HSE06, r²SCAN with 1/ε∞ of exact exchange (DD-r²SCAN), the middle-range hybrid HISS and plain r²SCAN. Each has its own band edges and its own curves, along the line between the two charges' minima. A small v is a vacancy. HSE06's levels passed their lab check, missing 55 measured ones, mostly in Si, Ge and GaN, by 0.13 eV on average (10% of the gap), while HISS's and r²SCAN's failed it. HSE06's differences within a host missed by 0.14 eV, nearly their own mean size, its only three in oxides were about 0.4 eV too shallow, and no gate oxide or silicon nitride was checked."], "members": [{"member": "F_O–N_O", "note": "It lies on site 1 of O's 4 kinds (1 Hf and 2 Zr at a mean 2.11 Å in the crystal) and site 4 of O's 4 kinds (2 Hf and 2 Zr at a mean 2.19 Å in the crystal). It's outside the gap in r²SCAN.", "HSE06": 5.37, "DD-r²SCAN": 5.78, "HISS": 6.06, "r²SCAN": 4.52}, {"member": "Mg_Hf–N_O", "note": "It lies on site 2 of O's 4 kinds (2 Hf and 1 Zr at a mean 2.11 Å in the crystal).", "HSE06": 2.5, "DD-r²SCAN": 2.9, "HISS": 3.16, "r²SCAN": 1.7}, {"member": "N_O–Sc_Hf", "note": "It lies on site 2 of O's 4 kinds (2 Hf and 1 Zr at a mean 2.11 Å in the crystal). -1 is never the stable charge. Its own record has further notes.", "HSE06": 2.37, "DD-r²SCAN": 2.48, "HISS": 2.81, "r²SCAN": 1.38}, {"member": "Ga_Hf–N_O", "note": "It lies on site 2 of O's 4 kinds (2 Hf and 1 Zr at a mean 2.11 Å in the crystal). 0 is never the stable charge. -1 is never the stable charge. Its own record has further notes.", "HSE06": 2.16, "DD-r²SCAN": 2.27, "HISS": 2.6, "r²SCAN": 1.18}, {"member": "N_O–Sr_Hf", "note": "It lies on site 2 of O's 4 kinds (2 Hf and 1 Zr at a mean 2.11 Å in the crystal). Its own record has further notes.", "HSE06": 2.26, "DD-r²SCAN": 2.64, "HISS": 2.89, "r²SCAN": 1.43}, {"member": "N_O–Y_Hf", "note": "It lies on site 1 of O's 4 kinds (1 Hf and 2 Zr at a mean 2.11 Å in the crystal). -1 is never the stable charge. Its own record has further notes.", "HSE06": 2.32, "DD-r²SCAN": 2.43, "HISS": 2.76, "r²SCAN": 1.31}, {"member": "N_O–Y_Zr", "note": "It lies on site 2 of O's 4 kinds (2 Hf and 1 Zr at a mean 2.11 Å in the crystal). -1 is never the stable charge. Its own record has further notes.", "HSE06": 2.27, "DD-r²SCAN": 2.39, "HISS": 2.72, "r²SCAN": 1.28}, {"member": "La_Hf–N_O", "note": "It lies on site 4 of O's 4 kinds (2 Hf and 2 Zr at a mean 2.19 Å in the crystal). -1 is never the stable charge. Its own record has further notes.", "HSE06": 2.52, "DD-r²SCAN": 2.71, "HISS": 3.04, "r²SCAN": 1.59}, {"member": "N_O–Ta_Hf", "note": "It lies on site 3 of O's 4 kinds (2 Hf and 2 Zr at a mean 2.19 Å in the crystal).", "HSE06": 5.01, "DD-r²SCAN": 5.35, "HISS": 5.57, "r²SCAN": 4.24}], "agreement": {"margin": 0.03, "all methods": {"on_each_member's_sign": {"agree": 9, "disagree": 0}, "on_each_pair's_order": {"agree": 31, "disagree": 2, "too_close_to_tell": 3}}, "DD-r²SCAN against HSE06": {"on_each_member's_sign": {"agree": 9, "disagree": 0}, "on_each_pair's_order": {"agree": 32, "disagree": 2, "too_close_to_tell": 2}, "mean_difference": 0.241, "mean_absolute_difference_as_percent_of_the_mean_size": 8.1, "mean_absolute_difference_in_changes_between_members_as_percent_of_their_mean_size": 13.0}, "HISS against HSE06": {"on_each_member's_sign": {"agree": 9, "disagree": 0}, "on_each_pair's_order": {"agree": 32, "disagree": 2, "too_close_to_tell": 2}, "mean_difference": 0.537, "mean_absolute_difference_as_percent_of_the_mean_size": 18.0, "mean_absolute_difference_in_changes_between_members_as_percent_of_their_mean_size": 9.9}, "r²SCAN against HSE06": {"on_each_member's_sign": {"agree": 9, "disagree": 0}, "on_each_pair's_order": {"agree": 31, "disagree": 2, "too_close_to_tell": 3}, "mean_difference": -0.906, "mean_absolute_difference_as_percent_of_the_mean_size": 30.4, "mean_absolute_difference_in_changes_between_members_as_percent_of_their_mean_size": 9.1}}}, {"quantity": "the mean of the two charges' relaxation energies, in eV", "methods_and_checks": ["DFT, in supercells of 120 to 224 sites, with the screened hybrid HSE06, r²SCAN with 1/ε∞ of exact exchange (DD-r²SCAN), the middle-range hybrid HISS and plain r²SCAN. Each has its own band edges and its own curves, along the line between the two charges' minima. A small v is a vacancy. These missed their lab check: 20 in HSE06, mostly in GaN, were too large by 0.17 eV on average (53% of their mean), as an offset and not a factor, though changes within a host were good to 28%."], "members": [{"member": "F_O–N_O", "note": "It lies on site 1 of O's 4 kinds (1 Hf and 2 Zr at a mean 2.11 Å in the crystal) and site 4 of O's 4 kinds (2 Hf and 2 Zr at a mean 2.19 Å in the crystal). HSE06's, DD-r²SCAN's, HISS's and r²SCAN's rest on an extended curve.", "HSE06": 0.92, "DD-r²SCAN": 0.97, "HISS": 0.97}, {"member": "Mg_Hf–N_O", "note": "It lies on site 2 of O's 4 kinds (2 Hf and 1 Zr at a mean 2.11 Å in the crystal).", "HSE06": 1.34, "DD-r²SCAN": 1.38, "HISS": 1.44, "r²SCAN": 1.23}, {"member": "N_O–Sc_Hf", "note": "It lies on site 2 of O's 4 kinds (2 Hf and 1 Zr at a mean 2.11 Å in the crystal). -1 is never the stable charge. Its own record has further notes. HSE06's, DD-r²SCAN's, HISS's and r²SCAN's rest on an extended curve.", "HSE06": 3.19, "DD-r²SCAN": 3.35, "HISS": 3.59, "r²SCAN": 2.83}, {"member": "Ga_Hf–N_O", "note": "It lies on site 2 of O's 4 kinds (2 Hf and 1 Zr at a mean 2.11 Å in the crystal). 0 is never the stable charge. -1 is never the stable charge. Its own record has further notes. HSE06's, DD-r²SCAN's, HISS's and r²SCAN's rest on an extended curve.", "HSE06": 3.3, "DD-r²SCAN": 3.46, "HISS": 3.72, "r²SCAN": 2.89}, {"member": "N_O–Sr_Hf", "note": "It lies on site 2 of O's 4 kinds (2 Hf and 1 Zr at a mean 2.11 Å in the crystal). Its own record has further notes.", "HSE06": 1.38, "DD-r²SCAN": 1.42, "HISS": 1.48, "r²SCAN": 1.26}, {"member": "N_O–Y_Hf", "note": "It lies on site 1 of O's 4 kinds (1 Hf and 2 Zr at a mean 2.11 Å in the crystal). -1 is never the stable charge. Its own record has further notes. r²SCAN's rests on an extended curve.", "HSE06": 2.98, "DD-r²SCAN": 3.11, "HISS": 3.31, "r²SCAN": 2.76}, {"member": "N_O–Y_Zr", "note": "It lies on site 2 of O's 4 kinds (2 Hf and 1 Zr at a mean 2.11 Å in the crystal). -1 is never the stable charge. Its own record has further notes. HSE06's, DD-r²SCAN's, HISS's and r²SCAN's rest on an extended curve.", "HSE06": 3.24, "DD-r²SCAN": 3.35, "HISS": 3.66, "r²SCAN": 2.8}, {"member": "La_Hf–N_O", "note": "It lies on site 4 of O's 4 kinds (2 Hf and 2 Zr at a mean 2.19 Å in the crystal). -1 is never the stable charge. Its own record has further notes. r²SCAN's rests on an extended curve.", "HSE06": 2.9, "DD-r²SCAN": 3.04, "HISS": 3.27, "r²SCAN": 2.66}, {"member": "N_O–Ta_Hf", "note": "It lies on site 3 of O's 4 kinds (2 Hf and 2 Zr at a mean 2.19 Å in the crystal). r²SCAN's rests on an extended curve.", "DD-r²SCAN": 0.9, "HISS": 0.96, "r²SCAN": 0.72}]}, {"quantity": "the classical barrier to capturing an electron, in eV, where the level is in the gap and the curves give one under 2.5", "methods_and_checks": ["DFT, in supercells of 120 to 224 sites, with the screened hybrid HSE06, r²SCAN with 1/ε∞ of exact exchange (DD-r²SCAN), the middle-range hybrid HISS and plain r²SCAN. Each has its own band edges and its own curves, along the line between the two charges' minima. A small v is a vacancy. These missed their lab check: half of 16 in HSE06 were 0.12 to 2.3 eV where the measured activation energy is under 0.09, so a high one doesn't show that the real capture is slow."], "members": [{"member": "F_O–N_O", "note": "It lies on site 1 of O's 4 kinds (1 Hf and 2 Zr at a mean 2.11 Å in the crystal) and site 4 of O's 4 kinds (2 Hf and 2 Zr at a mean 2.19 Å in the crystal). HSE06's, DD-r²SCAN's and HISS's rest on an extended curve.", "DD-r²SCAN": 0.03, "HISS": 0.07}, {"member": "Mg_Hf–N_O", "note": "It lies on site 2 of O's 4 kinds (2 Hf and 1 Zr at a mean 2.11 Å in the crystal)."}, {"member": "N_O–Sc_Hf", "note": "It lies on site 2 of O's 4 kinds (2 Hf and 1 Zr at a mean 2.11 Å in the crystal). -1 is never the stable charge. Its own record has further notes. HSE06's, DD-r²SCAN's, HISS's and r²SCAN's rest on an extended curve.", "HSE06": 0.09, "DD-r²SCAN": 0.03, "r²SCAN": 0.08}, {"member": "Ga_Hf–N_O", "note": "It lies on site 2 of O's 4 kinds (2 Hf and 1 Zr at a mean 2.11 Å in the crystal). 0 is never the stable charge. -1 is never the stable charge. Its own record has further notes. HSE06's, DD-r²SCAN's, HISS's and r²SCAN's rest on an extended curve.", "DD-r²SCAN": 0.05, "r²SCAN": 0.09}, {"member": "N_O–Sr_Hf", "note": "It lies on site 2 of O's 4 kinds (2 Hf and 1 Zr at a mean 2.11 Å in the crystal). Its own record has further notes."}, {"member": "N_O–Y_Hf", "note": "It lies on site 1 of O's 4 kinds (1 Hf and 2 Zr at a mean 2.11 Å in the crystal). -1 is never the stable charge. Its own record has further notes. HSE06's, DD-r²SCAN's, HISS's and r²SCAN's rest on an extended curve.", "HSE06": 0.05, "DD-r²SCAN": 0.01, "HISS": 0.06, "r²SCAN": 0.04}, {"member": "N_O–Y_Zr", "note": "It lies on site 2 of O's 4 kinds (2 Hf and 1 Zr at a mean 2.11 Å in the crystal). -1 is never the stable charge. Its own record has further notes. HSE06's, DD-r²SCAN's, HISS's and r²SCAN's rest on an extended curve.", "HSE06": 0.07, "DD-r²SCAN": 0.02, "HISS": 0.09, "r²SCAN": 0.05}, {"member": "La_Hf–N_O", "note": "It lies on site 4 of O's 4 kinds (2 Hf and 2 Zr at a mean 2.19 Å in the crystal). -1 is never the stable charge. Its own record has further notes. HSE06's, DD-r²SCAN's, HISS's and r²SCAN's rest on an extended curve.", "HSE06": 0.04, "DD-r²SCAN": 0.01, "HISS": 0.04, "r²SCAN": 0.03}, {"member": "N_O–Ta_Hf", "note": "It lies on site 3 of O's 4 kinds (2 Hf and 2 Zr at a mean 2.19 Å in the crystal). DD-r²SCAN's and r²SCAN's rest on an extended curve.", "HSE06": 0.01, "DD-r²SCAN": 0.01, "HISS": 0.0, "r²SCAN": 0.07}]}, {"quantity": "the classical barrier to capturing a hole, in eV, where the level is in the gap and the curves give one under 2.5", "methods_and_checks": ["DFT, in supercells of 120 to 224 sites, with the screened hybrid HSE06, r²SCAN with 1/ε∞ of exact exchange (DD-r²SCAN), the middle-range hybrid HISS and plain r²SCAN. Each has its own band edges and its own curves, along the line between the two charges' minima. A small v is a vacancy. These missed their lab check: half of 16 in HSE06 were 0.12 to 2.3 eV where the measured activation energy is under 0.09, so a high one doesn't show that the real capture is slow."], "members": [{"member": "F_O–N_O", "note": "It lies on site 1 of O's 4 kinds (1 Hf and 2 Zr at a mean 2.11 Å in the crystal) and site 4 of O's 4 kinds (2 Hf and 2 Zr at a mean 2.19 Å in the crystal). HSE06's is over 2.5."}, {"member": "Mg_Hf–N_O", "note": "It lies on site 2 of O's 4 kinds (2 Hf and 1 Zr at a mean 2.11 Å in the crystal). HSE06's, DD-r²SCAN's and r²SCAN's rest on an extended curve.", "r²SCAN": 0.05}, {"member": "N_O–Sc_Hf", "note": "It lies on site 2 of O's 4 kinds (2 Hf and 1 Zr at a mean 2.11 Å in the crystal). -1 is never the stable charge. Its own record has further notes.", "HSE06": 0.0, "DD-r²SCAN": 0.01, "HISS": 0.01}, {"member": "Ga_Hf–N_O", "note": "It lies on site 2 of O's 4 kinds (2 Hf and 1 Zr at a mean 2.11 Å in the crystal). 0 is never the stable charge. -1 is never the stable charge. Its own record has further notes.", "HSE06": 0.01, "DD-r²SCAN": 0.0, "HISS": 0.01}, {"member": "N_O–Sr_Hf", "note": "It lies on site 2 of O's 4 kinds (2 Hf and 1 Zr at a mean 2.11 Å in the crystal). Its own record has further notes. DD-r²SCAN's and r²SCAN's rest on an extended curve.", "r²SCAN": 0.01}, {"member": "N_O–Y_Hf", "note": "It lies on site 1 of O's 4 kinds (1 Hf and 2 Zr at a mean 2.11 Å in the crystal). -1 is never the stable charge. Its own record has further notes.", "HSE06": 0.01, "DD-r²SCAN": 0.0, "HISS": 0.0}, {"member": "N_O–Y_Zr", "note": "It lies on site 2 of O's 4 kinds (2 Hf and 1 Zr at a mean 2.11 Å in the crystal). -1 is never the stable charge. Its own record has further notes.", "HSE06": 0.0, "DD-r²SCAN": 0.0, "HISS": 0.01}, {"member": "La_Hf–N_O", "note": "It lies on site 4 of O's 4 kinds (2 Hf and 2 Zr at a mean 2.19 Å in the crystal). -1 is never the stable charge. Its own record has further notes.", "HSE06": 0.0, "DD-r²SCAN": 0.01, "HISS": 0.01, "r²SCAN": 0.05}, {"member": "N_O–Ta_Hf", "note": "It lies on site 3 of O's 4 kinds (2 Hf and 2 Zr at a mean 2.19 Å in the crystal). HSE06's is over 2.5."}]}]}